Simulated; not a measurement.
{"formula": "BaSrCaWO6", "space_group": "P222", "property": "orbital make-up of the electronic states", "method": {"name": "r²SCAN, with Löwdin's projections of the states", "program": "our DFT code", "known_error": "In our tests on 61 crystals, our DFT code and VASP agreed within 0.05 eV on a centre and 1 point on a share nine times in ten, but another choice of orbitals often changes a share by 10 to 60% of itself, and typically moves a centre by 0.1 eV, or by 0.3 for an early metal's d and 0.7 for a metal's p."}, "notes": ["Our DFT code projects the states on free atoms' orbitals, made orthogonal by Löwdin's method, and our own script averages over energy, so counts and shares are approximate.", "A shell's centre is the mean energy of the middle 80% of its filled states, over all its element's atoms, and its marks are the means around their 10% and 90% points. Its count includes its share of the bonds, so a formally empty shell has one too.", "What a shell has below the lowest energy that is counted, as in the 2s bands of N, O and F, is left out, so its count can be short.", "Energies are from the valence-band top, and states are counted down to −12 eV, or −17 for Ba 5p. A shell may have gaps between its marks, so its centre is a mean and needn't be a level. Weight in a distant band can pull a mark far out, and the centre too.", "The shares of the highest filled and the lowest empty state are means over any states that are degenerate with them. Those within 0.3 eV can differ, since a flatter band nearby can outweigh that state.", "The rest of the states lies in shells that aren't named, such as most elements' outer s, or in no orbital, as between the atoms. Most metals' empty p shells aren't projected on, so their neighbours' counts and shares take in part of that weight.", "The empty d shells of Ba, Sr and Ca are projected on for the shares, and not for the counts.", "The d shells of Ba, Sr and Ca are wide enough to take in part of the neighbours' states, so their weight in the filled states can be too high.", "These states are calculated without spin–orbit coupling, which would split Ba 5p and W 5d.", "The remaining notes are on the crystal's structure and ground state.", "In a wide-gap oxide of Ti, V, Nb, Ta, Mo or W, the gap in r²SCAN is typically 0 to 15% below the measured edge of absorption, by our tests."], "values": {"filled_shells": {"Ba 5p": {"electrons_per_atom": 5.9, "centre_eV": -10.55, "lower_mark_eV": -10.8, "upper_mark_eV": -9.7}, "W 5d": {"electrons_per_atom": 3.0, "centre_eV": -3.88, "lower_mark_eV": -4.3, "upper_mark_eV": -3.5}, "O 2p": {"electrons_per_atom": 5.1, "centre_eV": -1.81, "lower_mark_eV": -4.0, "upper_mark_eV": -0.4}}, "shares_within_0.3_eV_of_the_valence_band_top_percent": {"O 2p": 96, "Ba 5d": 1, "Sr 4d": 1, "the rest": 2}, "shares_within_0.3_eV_of_the_conduction_band_bottom_percent": {"W 5d": 62, "O 2p": 16, "Ca 3d": 10, "Ba 5d": 5, "Sr 4d": 4, "the rest": 4}, "shares_of_the_highest_filled_state_percent": {"O 2p": 98, "the rest": 2}, "shares_of_the_lowest_empty_state_percent": {"W 5d": 64, "Ca 3d": 11, "O 2p": 11, "Sr 4d": 6, "Ba 5d": 4, "the rest": 3}}, "structure": {"cell": {"a": 8.331, "b": 8.328, "c": 8.294}, "sites": [["Ba", "1a", 0, 0, 0], ["Ba", "1b", 0.5, 0, 0], ["Ba", "1d", 0, 0, 0.5], ["Ba", "1h", 0.5, 0.5, 0.5], ["Sr", "1c", 0, 0.5, 0], ["Sr", "1e", 0.5, 0.5, 0], ["Sr", "1f", 0.5, 0, 0.5], ["Sr", "1g", 0, 0.5, 0.5], ["Ca", "4u", 0.251, 0.2507, 0.7497], ["W", "4u", 0.2494, 0.2548, 0.2514], ["O", "4u", 0.0211, 0.2415, 0.281], ["O", "4u", 0.232, 0.4806, 0.2888], ["O", "4u", 0.2179, 0.284, 0.0224], ["O", "4u", 0.2598, 0.0242, 0.2227], ["O", "4u", 0.2882, 0.2193, 0.4773], ["O", "4u", 0.4772, 0.2755, 0.215]], "relaxed_in": "r²SCAN", "starting_structure": "a calculated one from the Materials Project"}, "ground_state": {"method": "r²SCAN", "program": "our DFT code", "energy_above_hull_meV_per_atom": 16, "magnetic_order": "none"}, "notes_on_the_results": {"notes": ["The highest energy at which Ba 5p holds most of the states is −10.31 eV, and the next band begins 5.75 eV above that."]}, "run_times": {"this_property": ["Our DFT code, r²SCAN single point with density of states, 2 runs (40 atoms, 3×3×3 k-mesh, 7×7×7 k-mesh for the density of states): 4.3 to 4.4 min each on 16 vCPUs (Intel Xeon).", "Of these, the runs added for the analysis of the shells (methods run: r²SCAN) used 70 vCPU-minutes.", "Of these, the runs added for the analysis of the band edges (methods run: r²SCAN) used 70 vCPU-minutes.", "A calculation may also rest on runs that weren't added for it."]}}